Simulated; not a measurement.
{"formula": "Ba3Ir2O9", "space_group": "R-3c", "property": "lattice thermal conductivity", "of": {"temperature_K": 600}, "method": {"name": "the phonons' Boltzmann equation with three-phonon, four-phonon and isotope scattering but none by spins, and wave-like tunnelling between branches, on forces from r²SCAN", "program": "The DFT code, phono3py 4.13 and FourPhonon 1.3, with our own scripts for the force constants", "known_error": "In our test of r²SCAN near 300 K on 7 crystals with such strongly damped phonons, it was typically a factor of 1.4 from the measured value, and mostly too low. None of those was a metal or a magnet, or held hydrogen."}, "notes": ["The crystal is taken as perfectly ordered, and any mixing of its elements on one kind of site, as in a solid solution, would usually lower the conductivity, and greatly if their masses differ widely.", "The conductivity is a mean over directions, for the perfect lattice as it is at 0 K, whether or not that survives to this temperature.", "The force constants were fitted to the forces in 50 randomly displaced supercells, with Born charges found by perturbation theory with PBEsol+U, on the crystal as relaxed in that, with a U of 2.5 eV on Ir.", "The forces are those of the antiferromagnetic state that was calculated, at 0 K. Heat that the spins carry is left out, and so is their scattering of phonons. That scattering would lower the lattice's part, above all where the spins are disordered. In our test at 300 K, MnF₂, MnO and MnTe, and NiO and Fe₂O₃ with a U, came out at 0.7 to 1.4 times their measured conductivities, but Cr₂O₃ at 3.4 times.", "The strongest bonds set the cubic forces' share, which says little of a loosely held atom.", "The carriers' medians are weighted by the heat that each mode carries, and that of the free path needn't be the product of the other two. These medians follow whichever modes still carry the heat, so more scattering can raise them.", "Branches are counted from the lowest at each wavevector.", "The phonons' mesh has 225 wavevectors, and a listed mode's share of the heat is that of all its equivalent wavevectors together. The modes nearest Γ also stand for the longer waves that the mesh misses, so their shares, and those of the lowest frequencies, depend on the mesh. The four-phonon rates are sampled at random, so the lifetime and share of a mode that is scattered mostly that way can be far off.", "Tunnelling between branches is in the conductivity, and is left out of the shares of the heat and of the medians.", "The grains' walls are taken to scatter every phonon. The values by axis within one grain have the bulk crystal's tunnelling.", "An element's sites are numbered in the order in which the structure lists them.", "The heat capacity and the diffusivity too are the vibrations' alone.", "Wavevectors q are in the reciprocal axes of the conventional cell.", "The values leave out spin–orbit coupling.", "The remaining notes are on the crystal's structure and ground state.", "With spin–orbit coupling a gap in r²SCAN is usually too narrow, so it needn't be nearer the real one than the gap without.", "The magnetic orders were compared without spin–orbit coupling, which is strong on Ir, and can change which is lowest.", "r²SCAN can choose the wrong magnetic order, or give one to a crystal that really has none."], "caution": "Some of these results are doubtful; see the notes after them.", "structure": {"cell": {"a": 10.042, "c": 14.025}, "sites": [["Ba", "18e", 0.3361, 0, 0.25], ["Ir", "12c", 0, 0, 0.1498], ["O", "18e", 0.852, 0, 0.25], ["O", "36f", 0.0013, 0.1635, 0.4127]], "relaxed_in": "r²SCAN", "starting_structure": "a calculated one from the Alexandria database"}, "values": {"conductivity_W_per_m_K": 1.1, "conductivity_by_axis_W_per_m_K": {"a": 1.1, "b": 1.1, "c": 1.1}, "isotopically_pure_conductivity_W_per_m_K": 1.1, "conductivity_in_100_nm_grains_W_per_m_K": 1.0, "conductivity_by_axis_within_one_100_nm_grain_W_per_m_K": {"a": 1.0, "b": 1.0, "c": 1.0}, "frequency_below_which_heat_is_carried_in_100_nm_grains_cm-1": {"50%": 48, "90%": 192}, "percent_of_heat_by_the_lowest_three_branches_in_100_nm_grains": 56, "lattice_thermal_diffusivity_mm2_per_s": 0.42, "isochoric_heat_capacity_MJ_per_m3_K": 2.67, "heat_carriers": {"median_free_path_nm": 5.6, "median_speed_km_per_s": 2.0, "median_lifetime_ps": 2.7, "percent_of_heat_capacity_that_carries_half_the_heat": 0.99}, "frequency_below_which_heat_is_carried_cm-1": {"50%": 42, "90%": 155}, "percent_of_heat_by_frequency_cm-1": {"0 to 100": 81, "100 to 200": 11, "200 to 300": 2, "300 to 400": 1, "400 to 500": 0, "500 to 600": 1, "over 600": 5}, "percent_of_heat_by_branch": {"1": 14, "2": 24, "3": 23, "4": 3, "5": 2, "6": 1, "7 to 84": 33}, "modes_that_carry_the_most_heat": [{"branch": 3, "at": "q = (1/5, 0, 0)", "equivalent_wavevectors": 6, "frequency_cm-1": 34, "speed_km_per_s": 4.3, "lifetime_ps": 11, "percent_of_heat": 12.0}, {"branch": 2, "at": "q = (1/5, 0, 0)", "equivalent_wavevectors": 6, "frequency_cm-1": 19, "speed_km_per_s": 2.5, "lifetime_ps": 20, "percent_of_heat": 6.9}, {"branch": 3, "at": "q = (0, 1/5, 1/3)", "equivalent_wavevectors": 6, "frequency_cm-1": 41, "speed_km_per_s": 3.5, "lifetime_ps": 4.4, "percent_of_heat": 2.8}, {"branch": 3, "at": "q = (1/5, 0, 1/3)", "equivalent_wavevectors": 6, "frequency_cm-1": 40, "speed_km_per_s": 3.4, "lifetime_ps": 3.8, "percent_of_heat": 2.3}, {"branch": 2, "at": "q = (1/5, 0, 1/3)", "equivalent_wavevectors": 6, "frequency_cm-1": 26, "speed_km_per_s": 2.2, "lifetime_ps": 8.7, "percent_of_heat": 2.2}, {"branch": 2, "at": "q = (0, 1/5, 1/3)", "equivalent_wavevectors": 6, "frequency_cm-1": 26, "speed_km_per_s": 2.2, "lifetime_ps": 8.3, "percent_of_heat": 2.1}, {"branch": 3, "at": "q = (0, 0, 1/3)", "equivalent_wavevectors": 2, "frequency_cm-1": 30, "speed_km_per_s": 3.5, "lifetime_ps": 6.9, "percent_of_heat": 1.8}, {"branch": 2, "at": "q = (1/5, 1/5, 1/3)", "equivalent_wavevectors": 12, "frequency_cm-1": 34, "speed_km_per_s": 2.1, "lifetime_ps": 4.6, "percent_of_heat": 1.8}], "heat_capacity_weighted_anharmonic_linewidth_percent_of_frequency": 4.4, "cubic_forces_at_classical_thermal_displacements_percent_of_harmonic": 24, "four_phonon_percent_of_heat_carrying_phonons_scattering": 18, "tunnelling_percent_of_conductivity": 26}, "ground_state": {"method": "r²SCAN", "program": "dft", "energy_above_hull_meV_per_atom": 0, "magnetic_order": "antiferromagnetic"}, "notes_on_the_results": {"notes": ["The conductivity would be 21% higher without four-phonon scattering, and unchanged in the relaxation-time approximation.", "Our own correction for the longest sound waves, which phono3py's mesh samples poorly, gives 10% of the conductivity.", "Tunnelling isn't calculated again for the mean values without four-phonon scattering, with one isotope of each element and in grains, but is held at 0.29 W/(m K).", "By the fitted force constants, the lowest optical mode at Γ is 60 cm⁻¹, with 97% of its kinetic energy on Ba; and the lowest mode of the waves that double the cell, at q = (0, 1/2, 1), is 36 cm⁻¹, moving the atoms mostly along c, with 64% of its kinetic energy on Ir, 22% on O (15% on O2) and 13% on Ba. Under 40 cm⁻¹ the fit can be off by tens of cm⁻¹, and can hide a weak instability.", "At 600 K its phonons are strongly damped. Heat then also shifts their frequencies, which is left out, and can change the value by a third or more.", "A separate calculation of its harmonic spectrum, by frozen waves, found no imaginary mode at its own wavevectors.", "The remaining notes are on the crystal's structure and ground state.", "Without a U, the gap in r²SCAN of a compound with moments on an open d shell can be several times too narrow."]}, "run_times": {"this_property": ["Drawing of randomly displaced supercells: 3 s on 4 vCPUs (AMD EPYC).", "r²SCAN single point, 54 runs (spin-polarised): from 27 s (84 atoms, 6 k-points) to 8.8 min (140 atoms, 12 k-points) on 16 vCPUs, summing to 62 min.", "PBEsol+U single point (28 atoms, 3×3×3 k-mesh, spin-polarised): 32 s on 4 vCPUs (AMD EPYC).", "PBEsol+U single point, 2 runs (28 atoms, spin-polarised): 17 s (108 k-points) and 24 s (128 k-points) on 16 vCPUs (AMD EPYC).", "PBEsol+U relaxation (28 atoms, 50 k-points, spin-polarised, 7 steps): 22 s on 16 vCPUs (AMD EPYC).", "PBEsol+U single point with band energies, 2 runs (28 atoms, 108 k-points, spin-polarised): 24 s (bands at 6 k-points) and 39 s (bands at 50 k-points) on 16 vCPUs (AMD EPYC).", "PBEsol+U DFPT permittivity and Born charges with their ground state (28 atoms, 80 k-points, 96-point k-mesh for the field's response in a reduced basis, spin-polarised): 7.1 min on 16 vCPUs (AMD EPYC).", "phono3py and FourPhonon, phonon Boltzmann transport with three-phonon scattering and randomly sampled four-phonon processes, after a fit of force constants to given forces (28 atoms, 225 three-phonon q-points): 5.7 min on 16 vCPUs (Intel Xeon).", "Together these used 21 vCPU-hours."]}}